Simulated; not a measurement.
{"kind": "the pinning of a ferroelectric domain wall by a point defect", "material": "Hf₀.₅Zr₀.₅O₂ (ordered, in planes that alternate along c)", "phase": "the polar orthorhombic phase (Pca2₁), with its long axis a, its polar and spacer layers of oxygen stacked along b, and its polar axis c. Its non-polar parent is taken as the cubic fluorite", "condition": "on its own relaxed lattice", "wall": "180° wall on (010), with the tetragonal pattern reversed and the polar layers in register, which is locally Pbca", "domains": "B is A under the operation (a,b,−c) about a cation's site of the cubic fluorite. The tetragonal pattern is the oxygen columns' alternating shift along a.", "route": "As the wall moves, the threefold oxygens pass through the cations' plane, into the next tetrahedron along c. A layer that is half switched shears towards the monoclinic phase, and isn't counted as a form of this wall.", "defect": "F in place of O, with a charge of +1", "site": "at (0.25, 0.75, 0.25) of the non-polar parent's cell. The oxygen's site has 3 cation neighbours in A and 3 in B", "method": "Plane-wave PAW DFT at 0 K, with no applied field and no zero-point energy, in our DFT code, whose builds are named with the runs below. The main method is r²SCAN+rVV10, on whose forces the structures were relaxed. The periodic cell has 168 sites and two walls, and is 35 Å long. Its vectors are held at the clean cell's, midway through a step. The defect repeats every 7.3 Å along the wall, one to 53 Å², and every energy is for that area. A uniform background balances its charge, with no correction. Its images make a charged sheet, whose field can attract a wall that is more polarisable than a domain. One wall was put at 4 places, 5.0 Å apart. At each, the defect began on its own site, wherever the switching had carried that, and its diffusion wasn't searched. Deep in a domain the defect lies 12.6 Å or more from either wall. Each time DFT relaxed it, the learned potential PET-MAD then relaxed 11 shaken copies, and DFT tried the lowest other forms that it found, and those from the wall's other places, if any. PET-MAD also relaxed up to 12 starts each time with one nearby oxygen moved by about 1 Å. DFT tried up to three low forms from those, and any like forms from the other places, short of a hop, which lowered none of the structures. Switching carries the defect along, and a wall that leaves it behind wasn't calculated. A wall's stated distance leaves out any slide or lean of under a fifth of a step. At its lowest place, the host's moves and any empty site count from a clean cell whose wall lies only about there, which can shift them by 0.1 Å or more. A climbing elastic band joins each place to the next. It began on the clean wall's path, and on another too where PET-MAD found a lower one from other orders of the moving rows. The values in r²SCAN, PBEsol, LDA and HSE06 are single points on the main method's structures, stretched to each one's own lattice, which tend to agree better than separate relaxations would. Our DFT code's energies are on a shifted 2×2×1 k-mesh, at a cutoff of 540 eV (510 in HSE06). Its search for lower electronic states was on for each of those points, which were closed shells, without spin.", "numerical_checks": "For 55 cases in AlN, GaN and ZnO, a cell of 1.5 or 2 times the area, with longer columns, changed 54 bindings by 0.012 eV on average (7% of their mean size, and 0.15 eV at most, though some under 0.04 eV rose by half or more), and one by 0.22 eV, or 46% (GaN's N vacancy with a charge of +3, which took another form in the wider cell). But the barrier through the defect, less the clean wall's, fell in 46 of the 47 that have one, on average by about 100% of its mean size, and in nine enough to change its sign. For three defects in PbTiO₃, at 2.25 times the area, those two changes were 27% and 87%. For six at HfO₂'s Pbca wall, at twice the area, they were 7% and 104%, and for a charged vacancy the second changed sign. At another of HfO₂'s (010) walls three bindings fell by 8 to 38%, most for a charged vacancy that had held the wall partway through a step. So barriers, and such bindings, hold only for the cell that is named. Other walls of fluorites, and the niobates, hadn't been compared so. In 16 cases VASP's bindings on the same structures differed by 4% on average. Three times as many shaken copies changed none of 15 defects in AlN, HfO₂ and PbTiO₃ by over 1 meV, but shakes can miss a lower form altogether. Only fluorites can have had such starts, and the method says if they did. ", "series": ["The 180° wall on (010), with the tetragonal pattern reversed and the polar layers in register, which is locally Pbca, moving so that the threefold oxygens pass through the cations' plane, into the next tetrahedron along c, in Hf₀.₅Zr₀.₅O₂ (ordered, in planes that alternate along c), on its own relaxed lattice, with a defect at (0.25, 0.75, 0.25) of the non-polar parent's cell, in a supercell of 168 sites, changing the defect", "The 180° wall on (010), with the tetragonal pattern reversed and the polar layers in register, which is locally Pbca, moving so that the threefold oxygens pass through the cations' plane, into the next tetrahedron along c, with F in place of O, with a charge of +1, at (0.25, 0.75, 0.25) of the non-polar parent's cell, in a supercell of 168 sites, changing the crystal"], "lab_check": "No measured wall energy, barrier or binding energy was found for HfO₂ or ZrO₂, so these values are unchecked. Of the first twelve 180° walls calculated in Hf₀.₅Zr₀.₅O₂, the main method's lowest is the one that is locally Pbca, which is the one that has been imaged (PMC8814215). That is a weak test, since earlier calculations agree. A preprint's line scans find more La at two of HfO₂'s walls than in the domains (arXiv:2603.15041), and our mark, set beforehand, was that La paired with a vacancy binds by over 0.05 eV at more than half of the walls. It does so at four of the six that were calculated, one of them by only 0.07 eV, and the other two give no binding, since the vacancy hops. That too is weak, as it tests only a sign, and our rule for telling a hop was settled after those runs.", "frame": "The wall lies in the xy plane, with the domain A above it and B below, and a step moves it upwards, so that B grows. From the non-polar parent, A's cations are shifted against its anions towards +x, and B's towards −x, and at a 90° wall both towards +z as well. A row is a line of atoms along x.", "meanings": "The binding energy is how far the lowest of the wall's places lies below the defect deep in the domain that it prefers. It's about zero or negative for a defect that repels the wall. It's counted from the named site, and another may be far lower even in a domain. The highest climb is the largest rise from any place to a later one as the wall passes, where steps beyond those calculated are taken to have the clean barrier.", "binding_energy_eV": {"r²SCAN+rVV10": 0.004, "r²SCAN": 0.004, "PBEsol": 0.004, "LDA": 0.005, "HSE06": 0.001}, "energy_deep_in_B_less_that_deep_in_A_eV": {"r²SCAN+rVV10": 0.0, "r²SCAN": 0.001, "PBEsol": 0.0, "LDA": 0.0, "HSE06": 0.001}, "clean_wall's_barrier_eV": {"r²SCAN+rVV10": 0.743, "r²SCAN": 0.774, "PBEsol": 0.729, "LDA": 0.766, "HSE06": 0.849}, "barrier_of_the_step_through_the_defect_upwards_and_downwards_eV": {"r²SCAN+rVV10": [0.845, 0.774], "r²SCAN": [0.877, 0.8], "PBEsol": [0.831, 0.762], "LDA": [0.872, 0.804], "HSE06": [0.953, 0.877]}, "highest_climb_to_pass_the_defect_upwards_and_downwards_eV": {"r²SCAN+rVV10": [0.852, 0.848], "r²SCAN": [0.892, 0.888], "PBEsol": [0.838, 0.833], "LDA": [0.872, 0.866], "HSE06": [0.968, 0.966]}, "agreement": "Every method puts the defect's binding energy to the wall within 0.02 of zero. The methods agree on the sign of the barrier of the step through the defect, as the mean of its two directions, less the clean wall's, and span 10% of the largest value. The methods agree on the sign of the highest climb to pass the defect, in the harder direction, less the clean wall's barrier, and span 12% of the largest value.", "as_the_wall_passes": {"states": ["defect deep in A", "wall 7.5 Å below the defect", "top of band 1", "wall 2.5 Å below the defect", "top of band 2", "wall 2.5 Å above the defect", "top of band 3", "wall 7.5 Å above the defect", "defect deep in B"], "energies_eV": {"r²SCAN+rVV10": [0.0, -0.001, 0.811, -0.004, 0.841, 0.068, 0.848, 0.01, 0.0], "r²SCAN": [0.0, -0.001, 0.847, -0.004, 0.873, 0.073, 0.888, 0.011, 0.001], "PBEsol": [0.0, -0.001, 0.798, -0.004, 0.826, 0.064, 0.834, 0.009, 0.0], "LDA": [0.0, -0.001, 0.832, -0.005, 0.867, 0.062, 0.866, 0.009, 0.0], "HSE06": [0.0, 0.0, 0.926, -0.001, 0.952, 0.075, 0.967, 0.011, 0.001]}}, "in_r²SCAN+rVV10": {"clean_wall_energy_mJ_per_m2": -31, "single_domain": {"lattice_Å": {"a": 5.251, "b": 5.039, "c": 5.063}, "change_of_polarisation_as_the_wall_passes_by_Berry_phases_µC_per_cm2": 134.4}, "deep_in_A": {"F in place of O": {"distances_to_the_nearest_counter_ions_Å": [2.14, 2.26, 2.31, 3.25], "Bader_charge": -0.82}, "furthest_move_of_a_host_atom": "Hf, by 0.16 Å"}, "deep_in_B": {"F in place of O": {"distances_to_the_nearest_counter_ions_Å": [2.15, 2.26, 2.31, 3.25], "Bader_charge": -0.82}, "furthest_move_of_a_host_atom": "Hf, by 0.16 Å"}, "at_the_lowest_of_the_wall's_places": {"F in place of O": {"distances_to_the_nearest_counter_ions_Å": [2.15, 2.25, 2.32, 3.31], "Bader_charge": -0.82}, "furthest_move_of_a_host_atom": "Hf, by 0.16 Å"}}, "from_the_last_filled_level_to_the_first_empty_one_on_the_k-mesh_deep_in_A_deep_in_B_and_at_the_lowest_place_eV": {"about": "The charged sheet bends the bands across this cell, which can narrow these by 1 eV or more, and in a squat cell its images can widen them. So they're neither the crystal's gap nor a lone defect's level.", "r²SCAN+rVV10": [4.39, 4.4, 4.32], "HSE06": [5.47, 5.48, 5.4], "with_the_walls_and_no_defect": {"r²SCAN+rVV10": 4.6, "HSE06": 5.72}}, "structure_in_r²SCAN+rVV10": {"about": "The atoms within 3.9 Å of the defect at the lowest of the wall's places, in Å from it.", "atoms": ["F 0.000 0.000 0.000", "Hf -0.647 0.932 -1.822", "Hf -0.655 -1.871 1.068", "Zr 1.994 0.522 1.066", "O 0.646 -0.744 2.285", "O 0.053 2.564 -0.700", "O 0.054 -2.604 -0.679", "O 0.685 -0.525 -2.585", "O -2.444 -1.284 0.047", "O 0.631 1.863 1.956", "O 2.559 -1.268 0.061", "O -2.452 1.348 -0.727", "O 2.593 1.343 -0.697", "O -1.867 -0.566 2.372", "O -1.835 -0.673 -2.630", "Zr 1.924 -2.098 -1.687", "Zr -3.159 0.498 1.004", "O -1.892 2.070 1.971", "Hf -0.624 0.831 3.360", "Hf -0.625 3.454 1.012", "O 0.655 1.977 -3.100"]}, "run_times": ["r²SCAN+rVV10 relaxation of the unit cell in our DFT code, with starts or steps proposed by the learned potential PET-MAD, and its Berry phases (12 atoms): 55 s on 8 vCPUs (AMD EPYC).", "r²SCAN+rVV10 relaxations and elastic bands of a clean wall in our DFT code, with starts or steps proposed by the learned potential PET-MAD (84 atoms): 2,424 s on 8 vCPUs (AMD EPYC).", "r²SCAN+rVV10 single points in our DFT code, with a search for lower electronic states (84 atoms): 437 s on 8 vCPUs (AMD EPYC).", "r²SCAN+rVV10 relaxations and elastic bands of the clean wall in the defect's cell, in our DFT code, with starts or steps proposed by the learned potential PET-MAD (168 atoms): 2,375 s on 16 vCPUs (AMD EPYC).", "r²SCAN+rVV10 relaxations of the defect with the wall at one place, in our DFT code, with starts or steps proposed by the learned potential PET-MAD, 6 runs (168 atoms): 220 to 337 s each on 16 vCPUs (AMD EPYC, AMD EPYC 9755, Intel Xeon, Intel Xeon 6975P-C).", "r²SCAN+rVV10 relaxations in our DFT code, where the defect's forms at the wall's places differed, from each other's: 3 s on 16 vCPUs (AMD EPYC 9R45).", "a search by the learned potential PET-MAD for forms of the defect with one anion moved far, and r²SCAN+rVV10 relaxations in our DFT code of any low ones, 6 runs: 81 to 479 s each on 16 vCPUs (AMD EPYC, AMD EPYC 9R45, Intel Xeon, Intel Xeon Platinum 8259CL, Intel Xeon Platinum 8488C).", "r²SCAN+rVV10 elastic bands of one step of the wall, in our DFT code, with starts or steps proposed by the learned potential PET-MAD, 3 runs (168 atoms): 915 to 2,168 s each on 16 vCPUs (AMD EPYC, Intel Xeon).", "r²SCAN+rVV10 single points in our DFT code, with a search for lower electronic states, 2 runs (168 atoms): 890 to 2,465 s each on 16 vCPUs (AMD EPYC).", "r²SCAN relaxation of the unit cell in our DFT code, with starts or steps proposed by the learned potential PET-MAD, and its Berry phases (12 atoms): 61 s on 8 vCPUs (AMD EPYC).", "r²SCAN single points in our DFT code, with a search for lower electronic states, 2 runs (168 atoms): 510 to 2,333 s each on 16 vCPUs (AMD EPYC).", "PBEsol relaxation of the unit cell in our DFT code, with starts or steps proposed by the learned potential PET-MAD, and its Berry phases (12 atoms): 62 s on 8 vCPUs (AMD EPYC).", "PBEsol single points in our DFT code, with a search for lower electronic states, 2 runs (168 atoms): 117 to 236 s each on 16 vCPUs (AMD EPYC).", "LDA relaxation of the unit cell in our DFT code, with starts or steps proposed by the learned potential PET-MAD, and its Berry phases (12 atoms): 55 s on 8 vCPUs (AMD EPYC).", "LDA single points in our DFT code, with a search for lower electronic states, 2 runs (168 atoms): 130 to 623 s each on 16 vCPUs (AMD EPYC, AMD EPYC 9755).", "HSE06 relaxation of the unit cell in our DFT code, with starts or steps proposed by the learned potential PET-MAD (12 atoms): 60 s on 8 vCPUs (AMD EPYC).", "HSE06 single points in our DFT code, with a search for lower electronic states (168 atoms): 93 s on one H200.", "HSE06 single points in our DFT code, with a search for lower electronic states (168 atoms): 7,705 s on 16 vCPUs (AMD EPYC)."]}